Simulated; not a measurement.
{"formula": "HfGeO4", "space_group": "I4_1/a", "property": "point defect", "of": {"defect": "N on O's site"}, "method": {"name": "r²SCAN supercell at one k-point, searched from several starting structures in PBEsol, relaxed in VASP, given its energies by single points in our DFT code, corrected for its size, and set against HSE06's band edges, with VASP's changes of energy in a larger supercell of 192 atoms", "program": "VASP 6.6.1 for the supercells' structures, with our DFT code for their energies, our DFT code for the band edges and the permittivity, and pydefect 0.10.1 for the correction", "known_error": "Twenty-four acceptors' levels were 0.26 eV from measured ones on average, and mostly too deep; formation energies were 0.5 eV off for Schottky and Frenkel pairs, nearly all in halides, and a like calculation of neutral oxygen vacancies was 0.8 eV off; those tests had no larger supercell, with which 21 acceptors' error fell from 0.22 to 0.16 eV. All those tests but the oxygen vacancies' had VASP's energies for the supercells, and not our DFT code's. The cells weren't relaxed again in our DFT code, which would usually change the energies only slightly. A capture's relaxation and emission peak are more sensitive to that."}, "notes": ["Charges from +3 to −1 were calculated, in a supercell of 96 atoms whose images lie 9.7 Å apart. There, at one mean-value k-point, away from Γ, VASP relaxed 44 defect structures with PBEsol, and then, with r²SCAN, the best at each charge that the defect held. A relaxation stops, often at its first step in the second functional, once it is predicted to gain under 4 meV more in the first or 8 meV in the second, and that gain is counted. One that runs out of steps may have up to 50 meV left. The size correction (after Kumagai and Oba) uses a static permittivity of 13.9 to 17.3 by axis.", "No charge more positive than +3 was calculated, though it may reach one, so a level may be missing, and the formation energy too high. Only the nearest neighbours are listed, so longer bonds may be left out. HSE06 often makes so wide a gap too narrow, by a few tenths of an eV or, in the widest, by over 2 eV, so levels may lie further from one edge or both than is given, and one just inside the true gap may be missed. The edges' error also passes into the formation energies of charged states, and of those with a shallow or localised carrier.", "The remaining notes are on the crystal's structure and ground state.", "The gap in r²SCAN is typically 20 to 30% too narrow, by our tests."], "caution": "Some of these results are doubtful; see the notes after them.", "structure": {"origin_choice": 2, "cell": {"a": 4.854, "c": 10.52}, "sites": [["Hf", "4a", 0, 0.25, 0.125], ["Ge", "4b", 0, 0.25, 0.625], ["O", "16f", 0.1725, 0.0183, 0.2933]], "relaxed_in": "r²SCAN", "starting_structure": "a measured one from the Crystallography Open Database"}, "values": {"host_band_gap_eV": 6.21, "stable_charges": [3, 2, 0, -1], "further_charges_may_be_stable": true, "transition_levels": [{"charges": "+3/+2", "above_valence_band_eV": 1.05, "below_conduction_band_eV": 5.16}, {"charges": "+2/0", "above_valence_band_eV": 1.49, "below_conduction_band_eV": 4.72}, {"charges": "0/-1", "above_valence_band_eV": 2.41, "below_conduction_band_eV": 3.8}], "formation_energy_with_fermi_level_at_valence_band_top_eV": {"+3": -0.92, "+2": 0.13, "+1": 1.64, "0": 3.11, "-1": 5.52}, "formation_energy_with_fermi_level_in_mid_gap_eV": 2.42, "growth_for_these_energies": {"favours_the_defect": "most", "chemical_potentials_from_elements_at_0_K_eV": {"N": -1.03, "O": -2.78}, "in_equilibrium_with": ["elemental Ge", "N₂ gas at 1000 K and 1 bar", "solid HfO₂ from the Materials Project"]}, "unpaired_electrons": {"+3": 0, "+2": 1, "0": 1, "-1": 0}, "capture_of_a_carrier": {"charge_before": 0, "captures": "electron", "zero_phonon_line_eV": 3.8, "relaxation_energy_eV": null, "mean_phonon_energy_meV": null, "huang_rhys_factor": null, "classical_barrier_to_nonradiative_capture_eV": null, "emission_peak_if_radiative_eV": null, "emission_width_at_300_K_eV": null}}, "ground_state": {"method": "r²SCAN", "program": "our DFT code", "energy_above_hull_meV_per_atom": 0, "magnetic_order": "none"}, "notes_on_the_results": {"notes": ["Aligned by the mean electrostatic potential, HSE06's valence-band top lies 0.79 eV below r²SCAN's, and its conduction-band bottom 0.44 eV above r²SCAN's, whose gap is 4.99 eV with the supercell's settings. These values leave out spin–orbit coupling, which hardly changes the ground state's gap. Unless it is said below, a deep level stays put while those edges move, so its depth changes by that edge's shift.", "The formation energies and levels are from single points in our DFT code with r²SCAN, at the same k-point, on the structures that VASP relaxed: the perfect cell's and the defect's at charges of +3, +2, +1, 0 and −1. The elements' energies are our DFT code's too, as the chemical potentials are. The structures, the spins, the orbitals that decide which states count, the changes in the larger supercell and the relaxation that follows a capture are VASP's. So are r²SCAN's own gap and band edges above, and the energy by which the perfect crystal traps a carrier, which therefore compares only roughly with the energies here.", "With r²SCAN, VASP also relaxed the states that are stable or nearly so in a larger supercell, of 192 atoms whose images lie 13.7 Å apart, and corrected them likewise. That changed their energies by +0.19 eV at +3, +0.07 eV at +2, +0.01 eV at +1, 0.00 eV at 0 and +0.01 eV at −1. The results include those changes, while the structures, the relaxation that follows a capture and any other state's energy are the first cell's. Counting from the valence-band top, the first cell alone gave (+3/+2) at 1.17 eV; (+2/0) at 1.53 eV; (0/−1) at 2.40 eV. A still larger cell might move (+3/+2) by up to as much again, either way.", "The level (+2/0) takes more than one electron at once, but there the charge +1 lies 0.02 eV higher, so near that a negative U isn't shown.", "At a charge of −1, it has 2 Ge at 1.80 to 2.11 Å and 2 Hf at 2.16 to 2.27 Å, where O had 1 Ge at 1.77 Å and 2 Hf at 2.13 to 2.26 Å, and lies 0.3 Å off the site. At a charge of 0, with one unpaired electron and 68% of the atoms' spin on one N, it has 1 Ge at 1.82 Å and 2 Hf at 2.16 to 2.23 Å, where O had 1 Ge at 1.77 Å and 2 Hf at 2.13 to 2.26 Å. At a charge of +2, with one unpaired electron and 62% of the atoms' spin on one N, it has 1 O at 1.38 Å and 1 Ge at 1.91 Å, where O had 1 Ge at 1.77 Å and 2 Hf at 2.13 to 2.26 Å (of which 2 Hf are now 2.53 to 2.82 Å away), and lies 0.7 Å off the site, and one O atom has moved 0.9 Å towards the defect's site. At a charge of +3, it has 1 O at 1.27 Å and 1 Ge at 1.96 Å, where O had 1 Ge at 1.77 Å and 2 Hf at 2.13 to 2.26 Å (of which 2 Hf are now 2.66 to 2.99 Å away), and lies 0.8 Å off the site, and one O atom has moved 0.9 Å towards the defect's site.", "At a charge of +1 it or the atoms near it can rearrange, but the best such structure that was found misses being stable by 0.02 eV where it comes nearest: it has 1 O at 1.49 Å, 1 Ge at 1.87 Å and 2 Hf at 2.23 to 2.27 Å, where O had 1 Ge at 1.77 Å and 2 Hf at 2.13 to 2.26 Å, and one O atom has moved 1.0 Å towards the defect's site.", "At a charge of 0 the defect can capture an electron from the conduction-band bottom, which frees 3.80 eV. The energy that the atoms then give to phonons is too sensitive to the small forces that were left on the initial structure, so it isn't given, and nor is what follows from it. Any error in HSE06's gap passes into these energies. The electron is taken from its band's edge, though by this method it first traps itself in this crystal, by 0.56 eV, which would lower the zero-phonon line by as much.", "N₂ and O₂ are taken as no richer than at 1000 K and 1 bar, and all else is at 0 K. With the Fermi level less than 0.31 eV above the valence-band top, or less than 0.69 eV below the conduction-band bottom, its energy is below zero, so it would form until it had pushed the Fermi level back."]}, "run_times": {"this_property": ["Our DFT code, r²SCAN single point, 7 runs: from 5 s (12 atoms, 75 k-points) to 69 s (96 atoms, 1 k-point, spin-polarised) on 4 vCPUs (Intel Xeon), summing to 4.8 min.", "Our DFT code, HSE06 single point with band energies (12 atoms, 4×4×4 k-mesh, bands at 2 k-points): 31 s on 16 vCPUs (AMD EPYC).", "Our DFT code, r²SCAN single point with band energies (12 atoms, 147 k-points, bands at 4 k-points): 5 s on 4 vCPUs (Intel Xeon 6975P-C).", "Our DFT code, r²SCAN DFPT Γ-point phonons, permittivity and Born charges with their ground state (12 atoms, 75 k-points, further k-points of its own for the field's response): 48 s on 4 vCPUs (Intel Xeon 6975P-C).", "pydefect, finite-size charge corrections, 50 runs: 2 to 4 s each on 4 vCPUs, summing to 2.1 min.", "Its runs, timed or not, include those on the perfect crystal, and any on an element, but not those behind its hull of competing phases."]}}